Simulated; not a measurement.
{"formula": "Nb5Ga2Ge", "space_group": "I4/mcm", "property": "optical response and colour of a metal", "method": {"name": "r²SCAN", "program": "dft", "known_error": "In our tests on 21 metals, its reflectance near 633 nm missed the measured one by 4 percentage points in the median, but by 19 to 28 in copper, TiN and AuAl₂, and in an earlier test by 38 in VN."}, "notes": ["The spectrum is that of independent particles, without local fields or spin–orbit coupling. The free electrons' damping isn't calculated, but taken as 0.1 eV. The transitions between bands are smeared by 0.1 eV, and their lifetimes, which would smooth peaks and dips, are left out.", "A reflectance is a flat surface's at normal incidence, and the colour is that of its mirror reflection in daylight. They and ε are means over polarisations. The film is free-standing and has that mean ε, and the sunlight is AM1.5G. The sphere is far smaller than the wavelength, and a value for a range is a mean over photon energy.", "The lowest plasmon is taken as the first energy at which ε₁ rises through zero with an ε₂ under 2, or under 5 if that zero is sharp. The strongest peak of energy loss can lie far higher. Over 8 eV ε₁ often grazes zero, so the plasmon can be many eV wide, and another zero could have counted. Its energy hasn't been tested against measurement."], "caution": "The crystal's structure or ground state is in some doubt; see the notes after the results.", "values": {"unscreened_plasma_energy_of_free_electrons_eV": 2.96, "least_unscreened_plasma_energy_over_polarisations_eV": 2.32, "polarisation_of_plasmon_and_onset": "along c", "lowest_plasmon_eV": 19.78, "interband_onset_eV": null, "reflectance_percent": {"450 nm": 53, "550 nm": 54, "633 nm": 54, "650 nm": 54}, "permittivity_at_633_nm": {"ε1": 6.2, "ε2": 25}, "interband_ε2": {"0.5 eV": 74, "0.75 eV": 45, "1 eV": 39, "1.25 eV": 31, "1.5 eV": 26, "2 eV": 25, "3 eV": 18, "5 eV": 10}, "colour_CIELAB": {"L*": 78, "a*": 0, "b*": 1, "C*": 1}, "sunlight_absorbed_by_an_opaque_piece_percent": 43, "daylight_through_a_10_nm_film_percent": 18, "width_of_hyperbolic_range_eV": 0.0, "absorption_of_a_small_sphere_in_water_um2_per_um3": {"400 to 700 nm": 12, "700 to 1350 nm": 4.5}, "mean_interband_ε2_from_800_to_2500_nm": 40}, "structure": {"cell": {"a": 10.282, "c": 5.08}, "sites": [["Nb", "4b", 0, 0.5, 0.25], ["Nb", "16k", 0.0749, 0.2206, 0], ["Ga", "8h", 0.1659, 0.6659, 0], ["Ge", "4a", 0, 0, 0.25]], "relaxed_in": "r²SCAN", "starting_structure": "a calculated one, made by putting other elements into a structure from the Materials Project or the Crystallography Open Database and relaxing it with the learned potential PET-OMat"}, "ground_state": {"method": "r²SCAN", "program": "dft", "energy_above_hull_meV_per_atom": 32, "magnetic_order": "none"}, "notes_on_the_results": {"notes": ["The free electrons' plasma energy is 2.96 eV (2.3 across c and 3.9 along c). The plasmon is given for light polarised along c, where the crystal conducts best. That polarisation's ε₁ first rises through zero at 1.50 eV, but with an ε₂ of 26 that is too damped to count as a plasmon. The lowest zero that is sharp, or has little loss, is the plasmon at 19.78 eV.", "Up to 8 eV, the mean ε₂ of the transitions between bands has a local peak of 10 at 6.6 eV. For light polarised along c, the ε₂ of the transitions between bands is already over 1 at 0.3 eV, the lowest energy that is looked at, so no onset is given. A clear window, in which it stays under 1 just above the plasmon, is looked for only where the plasmon lies under 5 eV.", "The absorption of a small sphere of it in water has no strong, clear peak between 0.5 and 5 eV, but rises to 52 μm² per μm³ by 5 eV. The sphere's plasmon needs ε₁ near −3.5 and a small ε₂.", "From 0.61 eV to 1.50 eV, ε₁ is negative for one polarisation and positive for another, and that is the widest of several such stretches. But to count as hyperbolic it has to be larger in size than ε₂ in both, and no such range is 0.05 eV wide. Within that stretch it comes nearest at 0.80 eV, where ε is 11 + 45i across c and −13 + 48i along c.", "The remaining notes are on the crystal's structure and ground state.", "The crystal lies 32 meV per atom above another structure of this formula, one from Alexandria in space group I4/mcm too but with its atoms arranged differently."]}, "run_times": {"this_property": ["r²SCAN single point with independent-particle optics (16 atoms, 320 k-points, 80-point k-mesh for the optics, 237 bands, k·p interpolation between the k-points): 2.8 min on 4 vCPUs (Intel Xeon)."]}}